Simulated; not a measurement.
{"formula": "TlAcSn2Cl8", "space_group": "P-1", "property": "Bader charges", "method": {"name": "r²SCAN+rVV10, with Bader's analysis of the density", "program": "our DFT code", "known_error": "In our tests on over 100 crystals, our DFT code's and VASP's mean charges of an element differed by 0.01 e in the median, and by about 0.3 e at most, in perchlorates, where our DFT code's match a calculation with all the electrons."}, "notes": ["Sites are numbered by element in the order of the structure's list, and are given only where an element's atoms differ by 0.05 e or more.", "A Bader charge is not an oxidation state: in a salt it's usually smaller, and in an alloy it also counts how the atoms share the space.", "Our own script averages the atoms' charges, and gives any maximum of the density on a bond between two like atoms of a non-metal or metalloid to those atoms.", "The values leave out spin–orbit coupling.", "The remaining notes are on the crystal's structure and ground state.", "Without spin–orbit coupling, the gap in r²SCAN+rVV10 of a halide of Tl or Pb is typically about 10% too narrow.", "With spin–orbit coupling a gap in r²SCAN+rVV10 is usually too narrow, so it needn't be nearer the real one than the gap without."], "caution": "The crystal's structure or ground state is in some doubt; see the notes after the results.", "structure": {"cell": {"a": 6.044, "b": 7.24, "c": 9.428, "alpha": 60.4, "beta": 66.94, "gamma": 84.47}, "sites": [["Tl", "1a", 0, 0, 0], ["Ac", "1b", 0, 0, 0.5], ["Sn", "2i", 0.5522, 0.5589, 0.2194], ["Cl", "2i", 0.3222, 0.9319, 0.2144], ["Cl", "2i", 0.3005, 0.826, 0.7133], ["Cl", "2i", 0.2462, 0.3523, 0.5398], ["Cl", "2i", 0.2072, 0.4546, 0.1681]], "relaxed_in": "r²SCAN+rVV10", "starting_structure": "a calculated one from the Alexandria database"}, "values": {"mean_charges_e": {"Tl": 0.75, "Ac": 2.3, "Sn": 1.31, "Cl": -0.71}, "charges_of_unlike_sites_e": {"Cl1": -0.74, "Cl2": -0.72, "Cl3": -0.69, "Cl4": -0.69}, "mean_basin_volumes_Å3": {"Tl": 29.9, "Ac": 24.4, "Sn": 22.9, "Cl": 28.4}}, "ground_state": {"method": "r²SCAN+rVV10", "program": "our DFT code", "energy_above_hull_meV_per_atom": 68, "magnetic_order": "none"}, "notes_on_the_results": {"notes": ["The remaining notes are on the crystal's structure and ground state.", "The crystal's relaxation moved far from the starting structure."]}, "run_times": {"this_property": ["Our DFT code, r²SCAN+rVV10 single point with Bader charges (12 atoms, 120 k-points): 26 s on 16 vCPUs (Intel Xeon)."]}}